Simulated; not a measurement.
{"formula": "YScC", "space_group": "P3m1", "property": "relaxed structure and formation energy", "method": {"name": "r²SCAN+rVV10", "program": "dft", "known_error": "On layered crystals in our tests, it missed measured formation enthalpies by 0.08 eV per atom and volumes by 1.9% on average. Its competing phases and elements may have used any of our builds. Put on one zero, their energies agreed within 0.13 meV per atom in nine of ten, but about one magnetic run in fifty ended in another state."}, "notes": ["A learned potential took the relaxation's first steps, and DFT finished it. No distortion of lower symmetry was looked for, except any that an order of spins or orbitals brings, so the crystal may be unstable against one.", "In our tests the cohesive energies of 22 transition metals missed by 0.4 eV per atom on average, and a compound carries its elements' errors in proportion.", "The states at the Fermi level are averaged over about 0.1 eV."], "structure": {"cell": {"a": 3.477, "c": 5.874}, "sites": [["Y", "1a", 0, 0, 0], ["Sc", "1b", "1/3", "2/3", 0.4372], ["C", "1c", "2/3", "1/3", 0.2431]], "relaxed_in": "r²SCAN+rVV10", "before_relaxation": {"source": "a calculated one from the Alexandria database", "space_group": "P3m1", "cell": {"a": 3.466, "c": 5.968}, "sites": [["Y", "1a", 0, 0, 0], ["Sc", "1b", "1/3", "2/3", 0.4316], ["C", "1c", "2/3", "1/3", 0.2412]]}}, "values": {"formation_energy_eV_per_atom": -0.441, "cohesive_energy_eV_per_atom": 5.86, "band_gap_eV": 0.0, "states_at_fermi_level_per_eV_per_atom": 0.49, "unenhanced_sommerfeld_coefficient_mJ_per_K2_per_mol_of_atoms": 1.15, "density_g_per_cm3": 3.94, "volume_Å3_per_atom": 20.5, "magnetic_order": "antiferromagnetic", "kind_of_order_is_decided_in_this_method": true, "net_moment_μB_per_formula_unit": 0.0, "dimensions_of_bonding": 2, "is_polar": true, "nearest_neighbours_Å": {"Sc–C": 2.31, "Y–C": 2.46}, "neighbours": {"Y": "3 C at 2.46 Å, 3 Sc at 3.26 Å and 6 Y at 3.48 Å", "Sc": "3 C at 2.31 Å, 3 Y at 3.26 Å and 6 Sc at 3.48 Å", "C": "3 Sc at 2.31 Å and 3 Y at 2.46 Å [CSc₃Y₃ octahedron, angles 86 to 98°]"}, "energy_above_hull_meV_per_atom": null}, "notes_on_the_results": {"notes": ["The energy above the hull has no value, since the competing phases weren't searched for spins that no one atom holds, which could lower them too. Nor were the elements, so the formation energy may be too low. The crystal's state without spin lies at least 84 meV per atom above the hull, by our list of measured and predicted phases in the same method, and perhaps much more. Another structure of this formula, one from Alexandria in space group C2/m, lies 72 meV per atom below the crystal's state without spin.", "Through its 3 C, Y shares edges with 3 Sc, and corners with 6 Y (Y–C–Y 90°) and 3 Sc. Through its 3 C, Sc shares edges with 3 Y, and corners with 3 Y and 6 Sc (Sc–C–Sc 98°).", "The strongest bonds, judged by their lengths, form layers, and the shortest contact between those is Y–Sc at 3.87 Å.", "The formation energy is relative to hcp Y (ferromagnetic in r²SCAN+rVV10, unlike the real metal; the moments lower that metal by about 40 meV per Y atom), hcp Sc (ferromagnetic in r²SCAN+rVV10, unlike the real metal; the moments lower that metal by about 40 meV per Sc atom) and graphite.", "The spin density's absolute value adds up to 0.82 μB per formula unit, and the moments within atomic spheres, without their signs, to 0.18. Before it's relaxed, this state lies 15.3 meV per atom below the one without spin. DFT often gives a metal weak moments that the real one lacks, so this one's may not be real."]}, "run_times": {"relaxation_and_ground_state": ["The learned potential PET-MAD, first guess at the structure, which DFT may not use (3 atoms): 14 s on 4 vCPUs (AMD EPYC).", "r²SCAN+rVV10 single point, 7 runs: from 7 s (3 atoms, 600 k-points, light settings) to 15 s (6 atoms, 300 k-points, spin-polarised, light settings) on 4 vCPUs (Intel Xeon), summing to 83 s.", "r²SCAN+rVV10 single point, 2 runs (6 atoms, 300 k-points, spin-polarised, light settings): 12 to 20 s each on 16 vCPUs (Intel Xeon).", "r²SCAN+rVV10 relaxation (3 atoms, 756 k-points, 5 steps): 13 s on 4 vCPUs (Intel Xeon).", "r²SCAN+rVV10 relaxation (3 atoms, 3,993 k-points, 5 steps): 21 s on 16 vCPUs (Intel Xeon).", "r²SCAN+rVV10 single point, 14 runs: from 4 s (3 atoms, 288 k-points, light settings) to 2.3 min (6 atoms, 2,178 k-points, spin-polarised) on 4 vCPUs (Intel Xeon), summing to 5.5 min.", "r²SCAN+rVV10 relaxation (6 atoms, 450 k-points, spin-polarised, 5 steps): 47 s on 4 vCPUs (Intel Xeon).", "r²SCAN+rVV10 single point with band energies (6 atoms, 2,178 k-points, bands at 182 k-points, spin-polarised): 80 s on 4 vCPUs (Intel Xeon).", "Together these used 52 vCPU-minutes."]}}